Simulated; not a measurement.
{"formula": "Ti2NbPd", "space_group": "P4/mmm", "property": "optical response and colour of a metal", "method": {"name": "r²SCAN", "program": "dft", "known_error": "In our tests on 21 metals, its reflectance near 633 nm missed the measured one by 4 percentage points in the median, but by 19 to 28 in copper, TiN and AuAl₂, and in an earlier test by 38 in VN."}, "notes": ["The spectrum is that of independent particles, without local fields or spin–orbit coupling. The free electrons' damping isn't calculated, but taken as 0.1 eV. The transitions between bands are smeared by 0.1 eV, and their lifetimes, which would smooth peaks and dips, are left out.", "A reflectance is a flat surface's at normal incidence, and the colour is that of its mirror reflection in daylight. They and ε are means over polarisations. The film is free-standing and has that mean ε, and the sunlight is AM1.5G. The sphere is far smaller than the wavelength, and a value for a range is a mean over photon energy. The dip is the lowest clear local minimum from 390 to 750 nm, and its place is only rough.", "The lowest plasmon is taken as the first energy at which ε₁ rises through zero with an ε₂ under 2, or under 5 if that zero is sharp. The strongest peak of energy loss can lie far higher. Over 8 eV ε₁ often grazes zero, so the plasmon can be many eV wide, and another zero could have counted. Its energy hasn't been tested against measurement."], "caution": "The crystal's structure or ground state is in some doubt; see the notes after the results.", "structure": {"cell": {"a": 4.483, "c": 3.221}, "sites": [["Ti", "2e", 0, 0.5, 0.5], ["Nb", "1a", 0, 0, 0], ["Pd", "1c", 0.5, 0.5, 0]], "relaxed_in": "r²SCAN", "starting_structure": "a calculated one from the Alexandria database"}, "values": {"unscreened_plasma_energy_of_free_electrons_eV": 5.05, "least_unscreened_plasma_energy_over_polarisations_eV": 4.37, "polarisation_of_plasmon_and_onset": "along c", "lowest_plasmon_eV": 11.14, "interband_onset_eV": null, "reflectance_percent": {"450 nm": 53, "550 nm": 68, "633 nm": 68, "650 nm": 68}, "permittivity_at_633_nm": {"ε1": -13, "ε2": 30}, "dip_in_reflectance": {"wavelength_nm": 390, "reflectance_percent": 52}, "interband_ε2": {"0.5 eV": 113, "0.75 eV": 66, "1 eV": 39, "1.25 eV": 44, "1.5 eV": 37, "2 eV": 29, "3 eV": 15, "5 eV": 9.0}, "plasmonic_quality_−ε1/ε2_at_633_nm": 0.43, "colour_CIELAB": {"L*": 86, "a*": -3, "b*": 11, "C*": 11}, "sunlight_absorbed_by_an_opaque_piece_percent": 32, "daylight_through_a_10_nm_film_percent": 18, "width_of_hyperbolic_range_eV": 0.0, "absorption_of_a_small_sphere_in_water_um2_per_um3": {"400 to 700 nm": 14, "700 to 1350 nm": 3.5}, "mean_interband_ε2_from_800_to_2500_nm": 54}, "ground_state": {"method": "r²SCAN", "program": "dft", "energy_above_hull_meV_per_atom": 59, "magnetic_order": "none"}, "notes_on_the_results": {"notes": ["The free electrons' plasma energy is 5.05 eV (4.4 across c and 6.2 along c). The plasmon is given for light polarised along c, where the crystal conducts best. With the transitions between bands, the lowest plasmon lies at 11.14 eV, where that polarisation's ε₁ rises through zero and ε₂, with the free electrons' part, is 1.6.", "For light polarised along c, the ε₂ of the transitions between bands is already over 1 at 0.3 eV, the lowest energy that is looked at, so no onset is given. A clear window, in which it stays under 1 just above the plasmon, is looked for only where the plasmon lies under 5 eV.", "At 633 nm, depending on the polarisation, it reflects 66% across c and 72% along c, a contrast of 6 points.", "The absorption of a small sphere of it in water has no strong, clear peak between 0.5 and 5 eV, but rises to 56 μm² per μm³ by 5 eV. The sphere's plasmon needs ε₁ near −3.5 and a small ε₂.", "From 3.09 eV to 3.38 eV, ε₁ is negative for one polarisation and positive for another. But to count as hyperbolic it has to be larger in size than ε₂ in both, and no such range is 0.05 eV wide. Within that stretch it comes nearest at 3.28 eV, where ε is 0.76 + 16i across c and −5.8 + 15i along c.", "The remaining notes are on the crystal's structure and ground state.", "Another structure of this formula, one from Alexandria in space group P4/mmm too but with its atoms arranged differently, lies 43 meV per atom below the crystal."]}, "run_times": {"this_property": ["r²SCAN single point with independent-particle optics (4 atoms, 882 k-points, 441-point k-mesh for the optics, 70 bands, k·p interpolation between the k-points): 61 s on 4 vCPUs (Intel Xeon)."]}}